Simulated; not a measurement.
{"formula": "FeWN2", "space_group": "P6_3/mmc", "property": "surface energy and work function", "of": {"face": "(1 0 -1 4)", "termination": "N, with N at 0.10 Å and Fe2W2 at 0.36 Å beneath it as cut"}, "method": {"name": "r²SCAN on a slab", "program": "dft", "known_error": "In our r²SCAN tests on four faces of Fe and Ni, work functions were 0.25 to 1.0 eV too low, and Fe's mean surface energy matched measurement; other magnets' are untested."}, "notes": ["The slab was started in the crystal's magnetic order, and no other was tried at the face.", "The surface stress is rough: in our test on one face of a metal, it went from 0.8 to 1.9 N/m with the mesh and the thickness.", "The moments are sizes, for each element's outermost atoms, however deep those lie. Each is within a sphere whose radius is about 0.4 of its atom's shortest bond, so a change in that bond at the face changes the value by that alone.", "The slab is bare and stoichiometric. A learned potential (PET-OMat) chose its cut and starting positions, from which r²SCAN relaxed it. A reconstruction may have been missed, and no other thickness was tried.", "The values leave out spin–orbit coupling.", "The remaining notes are on the crystal's structure and ground state.", "r²SCAN can give a metal moments that are too large, or that the real one lacks, and can choose the wrong order."], "structure": {"cell": {"a": 2.87, "c": 11.011}, "sites": [["Fe", "2a", 0, 0, 0], ["W", "2b", 0, 0, 0.25], ["N", "4f", "1/3", "2/3", 0.1316]], "relaxed_in": "r²SCAN", "starting_structure": "a calculated one from the Materials Project", "slab": {"atoms": 48, "thickness_A": 11.1, "surface_cell": {"a": 2.87, "b": 14.83, "gamma": 90.0}}}, "values": {"surface_energy_J_per_m2": 2.35, "work_function_eV": 4.26, "tensile_surface_stress_averaged_over_directions_N_per_m": 0.9, "outer_atoms_move_out_from_slab_middle_A": {"N": -0.05}, "moment_within_spheres_of_topmost_atoms_μB": {"Fe": 2.96}, "their_moment_within_spheres_in_the_crystal_μB": {"Fe": 3.36}}, "ground_state": {"method": "r²SCAN", "program": "dft", "energy_above_hull_meV_per_atom": 0, "magnetic_order": "antiferromagnetic"}, "notes_on_the_results": {"notes": ["The cut breaks 14.1 Fe–N (2.20 Å), 14.1 W–N (2.11 Å), 9.4 Fe–Fe (2.87 Å), 9.4 Fe–W (2.75 Å) and 9.4 W–W (2.87 Å) bonds per nm², for the two new faces together."]}, "run_times": {"this_property": ["The learned potential PET-OMat, first guess at the structure, which DFT may not use (8 atoms): 7 s on 4 vCPUs (Intel Xeon).", "The learned potential PET-OMat, screening and relaxations of candidate slabs, 3 runs (at most 96 atoms): from 27 s (1 face) to 4.2 min (13 faces) on 16 vCPUs, summing to 5.7 min.", "r²SCAN relaxation in a fixed cell (48 atoms, 39 k-points, spin-polarised, cell with vacuum, 8 steps): 8 s on one H100 GPU.", "r²SCAN relaxation in a fixed cell, 2 runs (spin-polarised, cell with vacuum): 76 s (16 atoms, 104 k-points, 6 steps) and 2.0 min (40 atoms, 52 k-points, 8 steps) on 16 vCPUs (Intel Xeon).", "r²SCAN single point (48 atoms, 76 k-points, spin-polarised, cell with vacuum): 7 s on one H100 GPU.", "r²SCAN single point, 3 runs (spin-polarised): from 5.5 min (8 atoms, 2,565 k-points) to 8.0 min (16 atoms, 1,254 k-points) on 4 vCPUs (Intel Xeon), summing to 20 min.", "r²SCAN single point, 2 runs (spin-polarised, cell with vacuum): 51 s (16 atoms, 209 k-points) and 2.0 min (40 atoms, 95 k-points) on 16 vCPUs (Intel Xeon).", "Together these used 4.5 vCPU-hours and 15 s of an H100.", "These runs were for 3 cuts of its faces together."]}}